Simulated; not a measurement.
{"formula": "Zr4Rh", "space_group": "Cc", "property": "orbital make-up of the electronic states", "method": {"name": "r²SCAN, with Löwdin's projections of the states", "program": "our DFT code", "known_error": "In our tests on 61 crystals, our DFT code and VASP agreed within 0.05 eV on a centre and 1 point on a share nine times in ten, but another choice of orbitals often changes a share by 10 to 60% of itself, and typically moves a centre by 0.1 eV, or by 0.3 for an early metal's d and 0.7 for a metal's p."}, "notes": ["Our DFT code projects the states on free atoms' orbitals, made orthogonal by Löwdin's method, and our own script averages over energy, so counts and shares are approximate.", "A shell's centre is the mean energy of the middle 80% of its filled states, over all its element's atoms, and its marks are the means around their 10% and 90% points. Its count includes its share of the bonds, so a formally empty shell has one too.", "Energies are from the Fermi level, and states are counted down to −12 eV, or −17 for Zr 4d. A shell may have gaps between its marks, so its centre is a mean and needn't be a level. Weight in a distant band can pull a mark far out, and the centre too.", "Densities of states are of both spins, and are converged to about 5%, except beside narrow peaks and in dips. Those at the Fermi level are averaged over about 0.1 eV, so beside a steep edge they take in its tail.", "The rest of the states lies in shells that aren't named, such as most elements' outer s, or in no orbital, as between the atoms. Most metals' empty p shells aren't projected on, so their neighbours' counts and shares take in part of that weight.", "The remaining notes are on the crystal's structure and ground state.", "Another structure of this formula, one from Alexandria in space group I4/m, lies 74 meV per atom below the crystal."], "structure": {"cell": {"a": 5.766, "b": 14.104, "c": 5.732, "beta": 115.49}, "sites": [["Zr", "4a", 0, 0.049, 0], ["Zr", "4a", 0.0184, 0.4425, 0.9446], ["Zr", "4a", 0.3001, 0.2517, 0.2706], ["Zr", "4a", 0.3348, 0.1573, 0.8054], ["Rh", "4a", 0.3915, 0.3552, 0.853]], "relaxed_in": "r²SCAN", "starting_structure": "a calculated one from the Alexandria database"}, "values": {"filled_shells": {"Zr 4d": {"electrons_per_atom": 3.1, "centre_eV": -1.68, "lower_mark_eV": -3.5, "upper_mark_eV": -0.3}, "Rh 4d": {"electrons_per_atom": 8.3, "centre_eV": -3.0, "lower_mark_eV": -3.7, "upper_mark_eV": -1.6}}, "states_at_the_fermi_level_per_eV_per_atom": 0.91, "mean_states_per_eV_per_atom_in_ranges_from_the_fermi_level": {"−1.5 to 0 eV": 1.02, "−0.3 to 0 eV": 0.91, "0 to 0.3 eV": 0.9, "0 to 1.5 eV": 1.16}, "shares_at_the_fermi_level_percent": {"Zr 4d": 78, "Rh 4d": 8, "the rest": 14}, "states_at_the_fermi_level_per_eV_per_atom_of_its_element": {"Zr 4d": 0.88, "Rh 4d": 0.36}}, "ground_state": {"method": "r²SCAN", "program": "our DFT code", "energy_above_hull_meV_per_atom": 93, "magnetic_order": "none"}, "notes_on_the_results": {"notes": ["Within 1.5 eV of the Fermi level the density of states, per eV and atom and averaged over about 0.1 eV, is highest (1.35) at +0.60 eV. Within 1.5 eV of the Fermi level it is lowest (0.88) at −1.40 eV."]}, "run_times": {"this_property": ["Our DFT code, r²SCAN single point with density of states (10 atoms, 7×7×7 k-mesh, 2,548-point k-mesh for the density of states): 74 s on 16 vCPUs (AMD EPYC)."]}}